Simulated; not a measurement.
{"formula": "HfNbIr2", "space_group": "P4/mmm", "property": "Bader charges", "method": {"name": "r²SCAN, with Bader's analysis of the density", "program": "our DFT code", "known_error": "In our tests on over 100 crystals, our DFT code's and VASP's mean charges of an element differed by 0.01 e in the median, and by about 0.3 e at most, in perchlorates, where our DFT code's match a calculation with all the electrons."}, "notes": ["A Bader charge is not an oxidation state: in a salt it's usually smaller, and in an alloy it also counts how the atoms share the space.", "Our own script averages the atoms' charges, and gives any maximum of the density on a bond between two like atoms of a non-metal or metalloid to those atoms.", "Electrons between the atoms, as in an electride, count as an atom's unless the density has a maximum there.", "The values leave out spin–orbit coupling."], "structure": {"cell": {"a": 2.972, "c": 7.492}, "sites": [["Hf", "1a", 0, 0, 0], ["Nb", "1b", 0, 0, 0.5], ["Ir", "2h", 0.5, 0.5, 0.2498]], "relaxed_in": "r²SCAN", "starting_structure": "a calculated one from the Alexandria database"}, "values": {"mean_charges_e": {"Hf": 1.68, "Nb": 1.27, "Ir": -1.48}, "mean_basin_volumes_Å3": {"Hf": 12.0, "Nb": 13.1, "Ir": 20.6}}, "ground_state": {"method": "r²SCAN", "program": "our DFT code", "energy_above_hull_meV_per_atom": 94, "magnetic_order": "none"}, "run_times": {"this_property": ["Our DFT code, r²SCAN single point with Bader charges (4 atoms, 3,072 k-points): 40 s on 4 vCPUs (Intel Xeon)."]}}